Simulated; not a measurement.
{"formula": "Co5Ni6Pt", "space_group": "Cmmm", "property": "magnetocrystalline anisotropy and orbital moments", "method": {"name": "r²SCAN with spin–orbit coupling, in the projected form, by second variation, summed by tetrahedra, without the spins' canting", "program": "dft", "known_error": "On 20 ferromagnetic metals in our tests, given their measured structures and orders, it had the measured easy direction for 16 and the anisotropy constant within a factor of two for 10, but another order can reverse its sign. r²SCAN has no unique form for spins that can tilt. On 60 random magnets with small cells, in the DFT code but with smearing, older PAW data and coarser k-meshes, the spin–orbit part in its multicollinear form, which we trust less, differed from the projected form's by a median of 21%, and had the other sign for 6."}, "notes": ["The anisotropy field is 2K/M, the magnetic hardness is √(K/μ₀M²), and the bound on the energy product is for a coercivity as large as that field.", "With so heavy an element, second variation can be a third off a self-consistent result.", "The anisotropy is for 0 K, and includes the dipolar energy. We haven't tested the orbital moments against measurements.", "An element's sites are numbered as they come in the structure.", "The remaining notes are on the crystal's structure and ground state.", "r²SCAN puts the magnetic metals Cr, Fe and Co too low in energy beside many of their compounds, so one that has been made can seem unstable, most of all where that element is among its competing phases.", "r²SCAN can give a metal moments that are too large, or that the real one lacks, and can choose the wrong order."], "values": {"anisotropy_constant_MJ_per_m3": 1.29, "anisotropy_energy_meV_per_magnetic_atom": 0.098, "easy_axis": "c", "direction_is_clear_of_the_k_point_error": true, "anisotropy_field_T": 2.6, "magnetic_hardness_parameter": 1.0, "bound_on_the_energy_product_kJ_per_m3": 323, "spin_magnetisation_T": 1.27, "orbital_moments_μB": {"spins along c": {"Co1": 0.079, "Co2": 0.086, "Co3": 0.075, "Ni1": 0.049, "Ni2": 0.051, "Pt": 0.111}, "spins along b": {"Co1": 0.067, "Co2": 0.086, "Co3": 0.067, "Ni1": 0.028, "Ni2": 0.041, "Pt": 0.12}}}, "structure": {"cell": {"a": 3.5, "b": 10.478, "c": 7.254}, "sites": [["Co", "2a", 0, 0, 0], ["Co", "4i", 0, 0.334, 0], ["Co", "4j", 0, 0.3243, 0.5], ["Ni", "4l", 0, 0.5, 0.2418], ["Ni", "8n", 0, 0.1686, 0.2442], ["Pt", "2d", 0, 0, 0.5]], "relaxed_in": "r²SCAN", "starting_structure": "a calculated one from the Alexandria database"}, "ground_state": {"method": "r²SCAN", "program": "dft", "energy_above_hull_meV_per_atom": 22, "magnetic_order": "ferromagnetic"}, "notes_on_the_results": {"notes": ["Spin–orbit coupling is added to the collinear state by second variation. In r²SCAN the spin moments within atomic spheres are Co1 2.00, Co2 2.04, Co3 2.07, Ni1 0.83, Ni2 0.84, Pt 0.38 μB. The magnetic atoms are taken to be those of Co1, Co2, Co3, Ni1 and Ni2.", "The easiest direction is c. Spins along b cost 0.098 meV per magnetic atom more, and along a, the hardest, 0.100. The barrier between the first two is K = 1.29 MJ/m³, to within about 0.26 from the k-points and how they are summed.", "In meV per magnetic atom, the energy along b less that along c is made of +0.141 from spin–orbit coupling in second variation with smearing, −0.039 from removing the smearing and −0.004 from the dipolar fields between the atoms (without a sample's shape). Half the change in each element's spin–orbit energy is Co +0.060, Ni +0.051, Pt +0.045. That splits what two elements cause together equally between them, and would add up to the first part if second order were exact.", "Orbital moments are means over a site's atoms, projected on orthogonalised (Löwdin) atomic orbitals, in second variation, and positive where parallel to the atom's spin.", "The dipolar part is summed over the spin density of the run without spin–orbit coupling. It leaves out each atom's field on itself, taking an atom to be all the points that lie nearest to it.", "In its projected form, r²SCAN sees the spin density only along the direction that is being tested, so a tilt of the spins away from that direction has no exchange field. Symmetry lets the spins cant when they lie along some of these directions. The projected form leaves out the energy of that canting, which can exceed the whole anisotropy, and reverse its sign.", "The finest k-mesh has 8,748 points. The directions' energies are summed on it by tetrahedra, which have no smearing but converge more slowly with the k-mesh. The density, the spin and orbital moments and the elements' shares have a Gaussian smearing of 0.1 eV. The PAW data and the cutoff, of 627 eV, are the defaults of the DFT code."]}, "run_times": {"this_property": ["r²SCAN single point (12 atoms, 324 k-points, spin-polarised): 44 s on 8 vCPUs (Intel Xeon).", "NumPy and SciPy, dipolar sum over the spin density: 5 s on 8 vCPUs (Intel Xeon).", "r²SCAN single point with force-theorem magnetic anisotropy, continued from the converged state, 2 runs (12 atoms, 324 k-points, spin-polarised): 8.0 min (2,592-point k-mesh for the non-self-consistent bands) and 17 min (8,748-point k-mesh for the non-self-consistent bands) on 8 vCPUs (Intel Xeon).", "Together these used 3.5 vCPU-hours."]}}